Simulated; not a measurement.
{"film": "amorphous In–Zn oxide (In:Zn = 1:3)", "defect": "one H in an oxygen vacancy", "method": "Plane-wave PAW DFT in VASP 6.6.1, with the potentials In_d, Ga_d_GW, Zn, O and H, at 450 eV, in a periodic amorphous cell of about 72 metal atoms, made self-consistent at the one k-point (¼, ¼, ¼). Each run begins with a rough one in PBEsol, which in a charged cell gives a BRMIX warning, as it starts from neutral atoms. Every run is a single point at a structure that r²SCAN relaxed in our DFT code, in a cell that a learned potential had quenched. A defect's structure is a minimum from a search about one site. It needn't be the lowest there, nor its charge the stable one. The cell has one defect for about 100 O, and a uniform background cancels any charge. Its O are matched to the perfect film's by the least movement, which also names any vacant site, and a distance from the defect is from the nearest of that site and its H. r²SCAN and LAK are meta-GGAs, and HSE06 is a screened hybrid. A shift is a core electron's binding energy, as XPS sees it, less its element's mean in the perfect cell. An initial-state shift has no hole, and is that of the depth of r²SCAN's 1s level, for the metals too. A shift with the hole comes from the cost in total energy of taking an electron from one atom's O 1s, In 3d, Ga 2p or Zn 2p shell and out of the cell, while the valence electrons relax, without spin, and the atoms and the other core electrons are held. That cost less the 1s level's depth is set against its mean over eight O, or two atoms of that metal, drawn at random from the perfect cell, and the difference is added to the initial-state shift. A defect's cell is aligned with the perfect one on the levels of the half of the atoms that lie furthest from the defect. The atoms described are any hydroxyl's O, the nearest metal to any H on metal and, where electrons are trapped, the nearby metal or pair of metals whose spheres gain most s electrons in r²SCAN. Beside an H, those must also match the metals that hold the electrons in our DFT code. If that leaves no O or no metal, the most changed one is added, which is that within 4 Å whose 1s level the defect moves most, up or down. In, Ga and Zn count as bonded to O within 2.65, 2.35 and 2.5 Å, and to H within 2.45, 2.2 and 2.25, and H to O within 1.3.", "film's_making": "The film is modelled by 7 cubic, periodic and stoichiometric cells of 153 atoms, with no surface and no hydrogen of their own. A learned potential cooled each from a melt, at 30 K/ps from 1,900 to 700 K, at no pressure. Most compositions were cooled more slowly, but those like this one then tend to crystallise. 3 more of this film's cells were dropped for beginning to crystallise. r²SCAN relaxed the cells to zero pressure, though a cube keeps a shear stress of about 1 GPa, and aged them: it put a vacancy (neutral, and +2) or a proton at each O, or a hydride beside each metal atom, relaxed, undid that and relaxed again, and kept any form that was over 0.04 eV lower with no O–O or metal–metal bond. A wider search can still find lower ones. A sputtered or ALD film isn't made so, and its structure may differ.", "known_errors": "An initial-state shift can have the wrong sign beside a defect: in our first 450 or so defects, r²SCAN's hole added 0.4 to 1.0 eV at a hydroxyl, and took 0.3 to 1.0 eV from a metal with trapped electrons, 0.2 ± 0.1 from a hydride's metal and 0.1 ± 0.2 from an O beside a vacancy. Beside a charged defect that was alone, with no free carriers, the shifts would be roughly 0.2 eV higher for each positive charge and lower for each negative one, which can be 100% of them, and that isn't added. The few drawn atoms leave the zero of the shifts with a hole unsure by about 0.04 eV, or 8% of a shift of 0.5 eV. In five defects' cells, a cutoff of 600 eV or four k-points moved r²SCAN's shifts by at most 0.01 eV, or 2% of their mean size. Between gases, such shifts were within about 5% of those of PySCF with all electrons, though each metal had only two or three gases. No larger cell was tried, and no second code has repeated a film.", "lab_check": "Against hydroxyls' measured O 1s shifts in eight crystalline hydroxides and oxyhydroxides, r²SCAN's were 14% (0.16 eV) off on average, mostly too small, which passes our bar of 25%. LAK's and HSE06's were 12% off. In amorphous InGaZnO₄, ZnGa₂O₄ and ZnAl₂O₄, seven separations of O 1s from a metal's line, less the same in that metal's own oxide, were 92% (0.23 eV) off in r²SCAN, which misses that bar, though the sources themselves scatter by 0.1 to 0.3 eV. The shifts of metal–metal bonds in GaSe and InSe had the right sign and were 33% too small, but are too few for a test. No shift at a vacancy or a hydride was checked.", "series": "XPS shifts: single H atoms in oxygen vacancies in amorphous In–Zn oxide (In:Zn = 1:3)", "cell": {"name": "cell 5, site 72", "atoms_with_no_defect": "In18 Zn54 O81", "side_Å": 12.4, "film's_density_g/cm³": 6.03}, "charge": "−1", "hydrogen_is": "H on metal", "metals_about_the_vacant_site_in_the_perfect_film": "Zn4", "atoms_within_4_Å_of_the_defect_or_described_below,_by_their_numbers_in_this_cell,_xyz_in_Å": "the vacant site: 1.48 -3.11 0.00; H 152: 0.00 0.00 0.00; Zn 37: 0.93 -0.72 1.13; Zn 59: 0.53 0.78 -1.37; In 3: 3.17 -2.61 0.08; Zn 50: 0.12 -2.80 -1.27; Zn 23: 2.15 -4.88 -0.21; O 126: -1.29 -1.90 -0.34; Zn 39: -2.43 -0.59 0.38; O 151: 0.73 2.48 -0.18; O 142: 1.63 -5.01 1.85; O 141: 1.43 -5.29 -1.90; O 74: 2.93 -0.67 0.61; O 119: 0.53 -2.00 2.57; O 114: 1.48 0.59 2.54; O 102: 0.72 -1.52 -2.60; O 109: 3.83 -2.50 -1.96; Zn 42: 1.64 -3.48 3.12; O 112: 2.40 1.14 -1.86; O 135: -0.61 1.13 -2.98; O 146: -1.20 -4.21 -1.73; O 140: -2.82 0.87 1.72; In 16: -1.23 3.29 0.25; In 8: 1.40 2.59 1.96; Zn 71: 2.42 -2.04 -3.25; O 149: 3.78 -5.95 0.05; O 100: -0.67 2.90 2.23; O 133: -3.54 0.08 -1.17; Zn 65: 3.66 0.84 -0.40; Zn 56: -0.80 -0.79 -3.61; Zn 69: -1.54 1.49 3.13; O 130: 5.26 -2.82 0.66; O 125: 3.44 -2.80 3.39; Zn 52: -1.35 -2.15 3.04", "about_this_form": ["In r²SCAN this form's highest filled level lies over the conduction edge or within 0.3 eV of it, so in a larger cell the band may take its electrons.", "Its H is bonded as at charge +1, and metals nearby trap the two further electrons. Except in Ga-rich films with no In, such forms nearly always lie over their site's form at +1 in HSE06, even with the Fermi level at the conduction edge."], "atoms": [{"line": "O 1s of atom 126", "is": "the most changed O within 4 Å", "neighbours_(and_how_many_O_each_metal_has)": "Zn at 1.88 Å (4 O), Zn at 1.91 Å (3 O), Zn at 1.97 Å (4 O)", "from_the_defect_Å": 2.32, "in_the_perfect_film": "Zn at 1.96 Å (4 O), Zn at 1.96 Å (4 O), Zn at 2.00 Å (4 O), Zn at 2.05 Å (4 O)", "moved_from_there_Å": 1.47, "initial-state_shift_in_r²SCAN_eV": -1.23, "of_which_the_change_from_the_perfect_film_eV": -1.43, "shift_with_the_hole_eV": {"r²SCAN": -1.33, "LAK": -1.38, "HSE06": -1.4}}, {"line": "Zn 2p of atom 37", "is": "the nearest metal to an H on metal", "neighbours": "O at 1.97, 2.00 and 2.06 Å; H at 1.63 Å; nearest metal Zn at 2.89 Å", "from_the_defect_Å": 1.63, "in_the_perfect_film": "O at 1.96, 1.96, 2.03 and 2.08 Å; nearest metal Zn at 2.90 Å", "moved_from_there_Å": 0.23, "initial-state_shift_in_r²SCAN_eV": 0.56, "of_which_the_change_from_the_perfect_film_eV": 0.87, "shift_with_the_hole_eV": {"r²SCAN": 0.25, "LAK": 0.22, "HSE06": 0.26}}, {"line": "In 3d of atom 3", "is": "a metal with a share of the trapped electrons", "neighbours": "O at 2.03, 2.15 and 2.17 Å; nearest metal Zn at 2.50 Å", "from_the_defect_Å": 1.77, "in_the_perfect_film": "O at 2.01, 2.03, 2.06 and 2.10 Å; nearest metal Zn at 2.88 Å", "moved_from_there_Å": 0.28, "s_electrons_gained_in_r²SCAN": 0.16, "initial-state_shift_in_r²SCAN_eV": 0.2, "of_which_the_change_from_the_perfect_film_eV": -0.04, "shift_with_the_hole_eV": {"r²SCAN": -0.33, "LAK": -0.36, "HSE06": -0.36}}, {"line": "Zn 2p of atom 23", "is": "a metal with a share of the trapped electrons", "neighbours": "O at 1.88, 1.97 and 2.13 Å; nearest metal In at 2.50 Å", "from_the_defect_Å": 1.91, "in_the_perfect_film": "O at 1.93, 1.95, 1.96 and 2.26 Å; nearest metal In at 2.88 Å", "moved_from_there_Å": 0.29, "s_electrons_gained_in_r²SCAN": 0.06, "initial-state_shift_in_r²SCAN_eV": 0.69, "of_which_the_change_from_the_perfect_film_eV": 0.39, "shift_with_the_hole_eV": {"r²SCAN": 0.07, "LAK": 0.0, "HSE06": 0.06}}], "other_atoms_within_4_Å": {"columns": "the atom (and its neighbours), its distance from the defect in Å, its initial-state shift in r²SCAN, and the change in that from the perfect film, in eV", "rows": ["Zn 59 (3 O and 1 H, was 4 O) 1.66 0.41 0.58", "Zn 50 (3 O, was 4 O) 1.89 0.30 0.50", "Zn 39 (4 O) 2.53 -0.11 -0.09", "O 151 (In2Zn2) 2.59 -0.36 -0.15", "O 142 (In2Zn2) 2.66 0.23 0.27", "O 141 (Zn3, was Zn4) 2.90 -0.38 -0.40", "O 74 (InZn3) 2.90 0.05 0.10", "O 119 (Zn4) 2.96 -0.07 0.29", "O 114 (InZn3) 3.00 -0.35 0.09", "O 102 (Zn3) 3.10 -0.05 0.20", "O 109 (InZn3) 3.12 0.28 -0.16", "Zn 42 (4 O) 3.14 -0.28 0.19", "O 112 (InZn3) 3.24 0.20 -0.01", "O 135 (InZn3) 3.25 0.52 0.10", "O 146 (Zn4) 3.38 -0.21 -0.45", "O 140 (InZn3) 3.42 -0.04 0.02", "In 16 (5 O) 3.52 -0.20 -0.06", "In 8 (6 O) 3.54 -0.55 0.02", "Zn 71 (4 O) 3.55 0.18 0.01", "O 149 (In2Zn2) 3.65 -0.36 -0.22", "O 100 (In2Zn) 3.71 -0.52 -0.07", "O 133 (InZn3) 3.73 -0.26 -0.13", "Zn 65 (4 O) 3.78 0.04 0.02", "Zn 56 (4 O) 3.79 -0.02 0.10", "Zn 69 (4 O) 3.79 -0.13 0.00", "O 130 (InZn3) 3.84 0.18 -0.37", "O 125 (InZn2) 3.93 -0.34 -0.06", "Zn 52 (4 O) 3.96 -0.26 0.06"]}, "initial-state_shifts_in_r²SCAN_of_the_cell's_80_O": {"mean_change_from_the_perfect_film_of_the_18_within_4_Å_eV": -0.13, "greatest_eV": {"here": 0.92, "at_the_same_sites_in_the_perfect_film": 0.92}, "number_over_+0.8_eV": {"here": 1, "at_the_same_sites_in_the_perfect_film": 1}}, "rough_addition_to_the_shifts_beside_the_defect_if_it_were_alone,_with_no_background_or_free_carriers,_as_a_point_charge_in_the_film's_calculated_static_permittivity_eV": -0.2, "mean_seconds_for_one_hole_on_16_vCPUs,_with_the_last_two_starting_from_r²SCAN's_orbitals": {"the start in PBEsol": 165, "r²SCAN": 326, "LAK": 396, "HSE06": 1860}, "run_times": ["r²SCAN ground state, with core levels and field gradients, in VASP, 2 runs (153 atoms): 472 to 571 s each on 16 vCPUs (AMD EPYC).", "single points with a core hole in r²SCAN, then LAK, then HSE06, in VASP, 4 runs (153 atoms): 2,221 to 3,049 s each on 16 vCPUs (AMD EPYC, Intel Xeon).", "LAK ground state, with core levels and field gradients, in VASP (153 atoms): 542 s on 16 vCPUs (AMD EPYC).", "HSE06 ground state, with core levels and field gradients, in VASP (153 atoms): 2,566 s on 16 vCPUs (AMD EPYC)."]}